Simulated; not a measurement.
{"conductor": "NiAl (CsCl type)", "space_group": "Pm-3m (221)", "shape": "a free-standing wire along [100]", "atoms_in_the_bare_cut's_repeat": "Al3Ni3", "nominal_diameter_nm_at_r²SCAN's_lattice": 0.56, "series": ["The wires of NiAl (CsCl type) along [100]"], "about": "The ballistic conductance counts the channels that are open along the current, with the atoms at rest. It's the most that this perfect periodic structure could pass, with ideal contacts, and isn't a resistivity: a real line conducts far less once it's longer than a mean free path, and roughness can scatter its surface's states most.", "method": "Plane-wave PAW DFT in VASP, in r²SCAN, PBEsol and RPBE, at 450 eV, with the datasets Al and Ni, about 11 Å of vacuum and no dipole correction. The structure is r²SCAN's, and in PBEsol and RPBE it's scaled evenly to that method's own bulk volume, without being relaxed again. The self-consistent run, which gives the work function, has a Gaussian smearing of 0.06 eV, and k-points that span 60 Å or more. In its fixed potential we took the bands and their slopes at 82 k-points in r²SCAN, on a mesh that is 4 times as fine near the Fermi level. Our own script then continued each level linearly across its cell of that mesh, found the chemical potential at 300 K, and averaged the number of open channels over the electrons' energies. The bulk's values are calculated likewise, along the same direction. The nominal diameter and cross-section are those of a cylinder that holds the conductor's atoms at the bulk's mean volume for an atom. The excess energy is at 0 K, over as much of the bulk crystal as its atoms make. 1 fΩ m² is 10⁻¹⁵ Ω m², and one quantum is 77.5 µS.", "structure_found_by": "Of the round cuts of about this diameter through the crystal, we took the one that breaks the fewest bonds for its girth and keeps near the formula, by a count of bonds and not by DFT. It keeps r²SCAN's bulk lattice along its axis, in the shortest repeat. PBEsol relaxed all its atoms, both as cut and from a shaken start with no symmetry. The shaken one ended no lower, to within 4 meV, so r²SCAN then relaxed the other. Longer repeats and other packings weren't searched, so it needn't be the lowest form, and a real wire might reconstruct or break up. r²SCAN's relaxation has 0.1 eV of smearing, and k-points that span 40 Å or more. With those it also tried a start with parallel moments and one with mixed signs. The cell is 0.024 eV lower with moments, so it was relaxed again with them, and the other methods start from those. Each method's final run also started from larger moments, whose state is taken, with no further relaxation, if it's over 3 meV lower. r²SCAN was also searched again with its final run's settings, from parallel and mixed moments, and the lowest settled state is taken if it's over 3 meV lower, in that method alone and with no further relaxation. Another magnetic order may be lower still.", "tests": "Our sums gave free electrons' exact conductance within 1% in one, two and three dimensions, but they can miscount at a node or a small gap, usually upwards, unless the mesh there is very fine. Several metals' bulk conductances are within about 1% of those that a second code, our DFT code, gave by another method, and CoSi's and CuAl2's within 3%. A finer mesh moved most tested bulks' by at most about 1%. In six wires, of Cu, Ru, Mo, NiAl, CoSi and NbAs, a cutoff of 600 eV, 5 Å more vacuum or denser k-points in the self-consistent run moved r²SCAN's conductance by at most 1.3%, its excess energy by 0.2% and its work function by 0.09 eV (2%). Two other settings matter more. ", "lab_check": "The conductance hasn't been checked against measurements. The work functions missed our check, on 24 clean faces of ten elements, in films of 1.5 nm or more, against Derry, Kern and Worth's recommended values (as arXiv:1902.07811 quotes them). On average r²SCAN's were 0.28 eV (5.9%) off, PBEsol's 0.20 eV (4.2%) and RPBE's 0.41 eV (8.7%), mostly too low, where our mark was 5%. Their changes between faces were 38 to 43% off, against a mark of 35%, though about 89% had the right sign.", "doubts": ["Some of these results are doubtful; see the notes after them."], "results": {"r²SCAN": {"ballistic_conductance_along": {"[100]": {"in_quanta_of_2e2_over_h": 3.51, "per_area_of_the_cross_section_per_fOhm_m2": 1.11, "the_bulk's_per_fOhm_m2": 0.988, "over_the_bulk's": 1.12, "quanta_with_the_chemical_potential_shifted_by_eV": {"-0.2": 4.29, "-0.1": 3.62, "+0.1": 3.61, "+0.2": 3.49}, "percent_in_the_up_spin": 71, "conductivity_over_the_bulk's_if_all_states_had_one_lifetime": 0.703}}, "density_of_states_at_the_chemical_potential_per_eV_and_atom_of_the_conductor": 0.551, "the_bulk's_density_of_states": 0.391, "work_function_eV": 4.36, "excess_energy_eV_per_atom": 1.262, "excess_energy_per_nominal_surface_J_m2": 2.41, "moments_in_the_atoms'_spheres_muB": {"least": 0.0, "most": 0.4, "sum": 0.9}}, "PBEsol": {"lengths_scaled_by": 1.0003, "ballistic_conductance_along": {"[100]": {"in_quanta_of_2e2_over_h": 4.94, "per_area_of_the_cross_section_per_fOhm_m2": 1.56, "the_bulk's_per_fOhm_m2": 0.995, "over_the_bulk's": 1.57, "quanta_with_the_chemical_potential_shifted_by_eV": {"-0.2": 3.32, "-0.1": 4.05, "+0.1": 5.01, "+0.2": 5.31}, "conductivity_over_the_bulk's_if_all_states_had_one_lifetime": 0.936}}, "density_of_states_at_the_chemical_potential_per_eV_and_atom_of_the_conductor": 0.857, "the_bulk's_density_of_states": 0.401, "work_function_eV": 4.42, "excess_energy_eV_per_atom": 1.276, "excess_energy_per_nominal_surface_J_m2": 2.44, "moments_in_the_atoms'_spheres_muB": "none"}, "RPBE": {"lengths_scaled_by": 1.0186, "ballistic_conductance_along": {"[100]": {"in_quanta_of_2e2_over_h": 4.93, "per_area_of_the_cross_section_per_fOhm_m2": 1.5, "the_bulk's_per_fOhm_m2": 0.966, "over_the_bulk's": 1.55, "quanta_with_the_chemical_potential_shifted_by_eV": {"-0.2": 3.25, "-0.1": 3.87, "+0.1": 5.0, "+0.2": 5.16}, "conductivity_over_the_bulk's_if_all_states_had_one_lifetime": 0.919}}, "density_of_states_at_the_chemical_potential_per_eV_and_atom_of_the_conductor": 0.918, "the_bulk's_density_of_states": 0.425, "work_function_eV": 4.24, "excess_energy_eV_per_atom": 1.045, "excess_energy_per_nominal_surface_J_m2": 1.92, "moments_in_the_atoms'_spheres_muB": "none"}}, "agreement_on_the_conductance_per_area": {"[100]": {"range_across_methods_as_percent_of_their_mean": 32, "it_is": "above the bulk's in every method"}}, "inside_the_wire": {"about": "In r²SCAN. The shares of the conductance along [100] weigh each state by its projections on the atoms' spheres, which favour d orbitals.", "a_bond_joins_atoms_of_the_ideal_cut_within_A": 2.97, "percent_of_the_bulk's_bonds_lost": 43, "mean_change_in_a_bond's_length_percent": -2.1, "widest_distance_across_between_nuclei_A": 4.2, "percent_of_atoms_that_lost_a_bond": 100, "percent_of_the_conductance_on_those": 100}, "structure_in_r²SCAN": {"repeat_A": [[2.8616, 0.0, 0.0]], "currents'_directions": {"[100]": [1.0, 0.0, 0.0]}, "atoms_A": [["Ni", 0.0, 3.091, 5.922], ["Al", 1.431, 4.616, 7.46], ["Al", 1.431, 1.882, 7.375], ["Ni", 0.0, 3.189, 8.74], ["Al", 1.431, 4.559, 4.727], ["Ni", 0.0, 5.914, 6.047]], "their_moments_muB": [0.05, 0.0, 0.01, 0.39, 0.01, 0.39]}, "notes_on_the_results": {"doubts": ["It has moments in r²SCAN, unlike the bulk in these runs. r²SCAN tends to overestimate a metal's moments, so they may be too large or spurious.", "The methods differ by over half on the largest moment, which is part of their spread.", "Its moments gain only 24 meV, on few k-points, and weren't checked on denser ones, which removed some such gains in other wires."]}, "run_times": ["r²SCAN relaxation of a bulk crystal, in VASP, 2 runs (2 atoms): 11 to 27 s each on 16 vCPUs (AMD EPYC).", "r²SCAN bands of a bulk crystal, in VASP (2 atoms): 209 s on 16 vCPUs (AMD EPYC).", "PBEsol relaxation of a bulk crystal, in VASP, 2 runs (2 atoms): 7 to 8 s each on 16 vCPUs (AMD EPYC).", "PBEsol bands of a bulk crystal, in VASP (2 atoms): 84 s on 16 vCPUs (AMD EPYC).", "RPBE relaxation of a bulk crystal, in VASP, 2 runs (2 atoms): 8 to 10 s each on 16 vCPUs (AMD EPYC).", "RPBE bands of a bulk crystal, in VASP (2 atoms): 85 s on 16 vCPUs (AMD EPYC).", "PBEsol relaxation of a wire, in VASP, 2 runs (6 atoms): 45 s each on 16 vCPUs (Intel Xeon).", "r²SCAN relaxation of a wire, in VASP, 2 runs (6 atoms): 63 to 70 s each on 16 vCPUs (AMD EPYC).", "r²SCAN single point of a wire, in VASP, 5 runs (6 atoms): 107 to 744 s each on 16 vCPUs (AMD EPYC).", "r²SCAN relaxation of a wire, in VASP, which ended unfinished (6 atoms): 571 s on 16 vCPUs (Intel Xeon).", "r²SCAN bands of a wire, in VASP (6 atoms): 440 s on 16 vCPUs (Intel Xeon).", "r²SCAN single point of a bulk crystal, in VASP (2 atoms): 51 s on 16 vCPUs (AMD EPYC).", "PBEsol bands of a wire, in VASP (6 atoms): 248 s on 16 vCPUs (Intel Xeon).", "PBEsol single point of a wire, in VASP (6 atoms): 74 s on 16 vCPUs (AMD EPYC).", "PBEsol single point of a bulk crystal, in VASP (2 atoms): 22 s on 16 vCPUs (AMD EPYC).", "RPBE bands of a wire, in VASP (6 atoms): 354 s on 16 vCPUs (AMD EPYC).", "RPBE single point of a wire, in VASP (6 atoms): 83 s on 16 vCPUs (AMD EPYC).", "RPBE single point of a bulk crystal, in VASP (2 atoms): 22 s on 16 vCPUs (AMD EPYC)."]}